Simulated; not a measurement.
{"formula": "TaV2", "space_group": "Fd-3m", "property": "Raman spectrum", "method": {"name": "harmonic modes at Γ, from force constants by perturbation theory in r²SCAN", "program": "The DFT code, with our own scripts for the modes and their symmetries", "known_error": "In our tests on 8 metals, half of 23 measured Raman lines were met within 2.1%, but three were 13 to 15% off."}, "notes": ["The lines' areas aren't calculated.", "The k-points can move a metal's low modes far: in our tests a denser mesh raised one by half in one metal, and made a large imaginary one real in another.", "The values leave out spin–orbit coupling.", "The remaining notes are on the crystal's structure and ground state.", "A real form can lie above another if it is made at high pressure or temperature. DFT can also misrank two forms, as r²SCAN puts rutile above anatase, and hcp Co above bcc."], "caution": "Some of these results are doubtful; see the notes after them.", "structure": {"origin_choice": 2, "cell": {"a": 7.099}, "sites": [["Ta", "8a", 0.125, 0.125, 0.125], ["V", "16d", 0.5, 0.5, 0.5]], "relaxed_in": "r²SCAN", "starting_structure": "a measured one from the Crystallography Open Database"}, "values": {"lines_allowed_by_symmetry": 1, "strongest_line_cm-1": 155, "strongest_line_percent_of_area": null, "strongest_line_efficiency_1e-9_per_cm_per_sr": null, "total_efficiency_1e-9_per_cm_per_sr": null, "lines": [{"frequency_cm-1": 155, "symmetry": "T2g", "kinetic_energy_and_motion": "Ta 100%"}], "optical_modes_by_where_symmetry_allows_them": {"Raman": "T2g", "infrared": "2T1u", "neither Raman nor infrared": "A2u + Eu + T2u"}}, "ground_state": {"method": "r²SCAN", "program": "dft", "energy_above_hull_meV_per_atom": 15, "magnetic_order": "none"}, "notes_on_the_results": {"notes": ["In r²SCAN the crystal has no gap, so any laser would be in resonance.", "A separate calculation of its harmonic spectrum, by frozen waves, found no imaginary mode at its own wavevectors.", "The remaining notes are on the crystal's structure and ground state.", "The crystal lies 15 meV per atom above another structure of this formula, one built by analogy in space group P6_3/mmc."]}, "run_times": {"this_property": ["r²SCAN DFPT Γ-point phonons with their ground state (6 atoms, 1,024 k-points): 1.7 min on 16 vCPUs (AMD EPYC)."]}}